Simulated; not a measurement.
{"formula": "Ba3Sr2Ag3", "space_group": "Cmcm", "property": "magnetic ground state among collinear orders", "method": {"name": "r²SCAN", "program": "dft", "known_error": "On metals with no moment on V to Ni or in an f shell in our tests, it told rightly whether a magnet has a net moment or is an antiferromagnet in 4 of 7, gave moments to 7 of 18 that have no magnetic order, and made weak magnets' moments several times too large. Its competing phases and elements may have used any of our builds. Put on one zero, their energies agreed within 0.13 meV per atom in nine of ten, but about one magnetic run in fifty ended in another state."}, "notes": ["The moments are spins alone, and a site's is that within a sphere whose radius is about 0.4 of its atom's shortest bond.", "A label such as Ba1 counts that element's sites, in the structure's order.", "The polarisation is averaged over about 0.1 eV."], "caution": "Some of these results are doubtful; see the notes after them.", "values": {"magnetic_order": "ferromagnetic", "kind_of_order_is_decided_in_this_method": false, "net_moment_μB_per_formula_unit": 0.72, "magnetisation_T": 0.026, "site_moments_μB": {"Ba1": 0.07, "Sr": 0.04}, "spin_polarisation_at_fermi_level_percent": 14, "list_of_orders": [{"order": "parallel spins", "energy_meV_per_magnetic_atom": 0}, {"order": "no moments", "energy_meV_per_magnetic_atom": 15.8}]}, "structure": {"cell": {"a": 4.838, "b": 15.183, "c": 17.457}, "sites": [["Ba", "4c", 0, 0.1588, 0.25], ["Ba", "8f", 0, 0.4501, 0.1221], ["Sr", "8f", 0, 0.2721, 0.5817], ["Ag", "4c", 0, 0.8382, 0.25], ["Ag", "8f", 0, 0.0888, 0.0316]], "relaxed_in": "r²SCAN", "starting_structure": "a calculated one from the Alexandria database"}, "ground_state": {"method": "r²SCAN", "program": "dft", "energy_above_hull_meV_per_atom": 40}, "notes_on_the_results": {"notes": ["By their coarse meshes of k-points, the list's energies can be several meV off.", "The magnetic order is undecided, since a rougher run with opposed spins, which are slight within the atomic spheres, ended near or below parallel spins and wasn't followed up. The values are for the lowest of the other states. DFT often gives a metal weak moments that the real one lacks, so this one's may not be real.", "No state is clearly lower than this one, of those found from six collinear starts. The list's distances and energies, per magnetic atom, are from rougher runs with fewer k-points, on the structure relaxed from parallel spins. With the two compared states relaxed and with the full k-points, the best other state lies 18.3 meV per magnetic atom higher. Most of the moment lies outside the spheres of the atoms that count as magnetic, so these energies aren't couplings between those atoms' spins. One rougher run, whose opposed spins are slight within the atomic spheres, ended 2.2 meV per magnetic atom above parallel spins, and isn't counted among the other states. So parallel spins may lead by less or not at all. The atoms that count as magnetic here are 1/3 of the Ba and all of the Sr."]}}